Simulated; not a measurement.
{"formula": "BaCr2S3", "space_group": "Cmcm", "property": "plasma frequency and Fermi velocity", "method": {"name": "r²SCAN", "program": "The DFT code and BoltzTraP2 26.3.1", "known_error": "In our tests on 28 metals, its plasma frequencies missed the measured ones by 13% in the median and were mostly too high, most of all in the magnets Fe and FeSn, at 1.7 and 2.6 times the measured."}, "notes": ["BoltzTraP2 interpolated the bands from 826 irreducible k-points. The sums over the Fermi surface are at 300 K, without spin–orbit coupling, averaged over magnetic domains. The plasma frequency is Drude's, unscreened. All electrons are taken to have one mean free path λ, which isn't calculated. Correlations that make electrons heavier are left out.", "These are the figures of the magnetic order that is given, and can change much with that order.", "The remaining notes are on the crystal's structure and ground state.", "Without a U, r²SCAN can turn an insulating sulfide or selenide with moments into a metal, as r²SCAN did GaV₄S₈ in our tests, though most such metals had no gap in HSE06 either.", "r²SCAN can give a metal moments that are too large, or that the real one lacks, and can choose the wrong order.", "r²SCAN's large moments on Cr made several metals' volumes over 5% too large in our tests.", "r²SCAN puts the magnetic metals Cr, Fe and Co too low in energy beside many of their compounds, so this crystal's energy above the hull may be too high."], "caution": "Some of these results are doubtful; see the notes after them.", "values": {"plasma_frequency_eV": 0.64, "rms_fermi_velocity_1e5_m_per_s": 1.38, "resistivity_times_mean_free_path_1e-16_ohm_m2": 186, "lowest_plasma_frequency_eV": 0.49, "highest_plasma_frequency_eV": 0.82, "resistivity_times_mean_free_path_along_best_axis_1e-16_ohm_m2": 114, "resistivity_times_mean_free_path_along_worst_axis_1e-16_ohm_m2": 279}, "structure": {"cell": {"a": 8.735, "b": 11.811, "c": 5.278}, "sites": [["Ba", "4c", 0, 0.1955, 0.25], ["Cr", "8e", 0.3539, 0, 0], ["S", "4c", 0, 0.6257, 0.25], ["S", "8g", 0.2127, 0.8796, 0.25]], "relaxed_in": "r²SCAN", "starting_structure": "a calculated one from the Alexandria database"}, "ground_state": {"method": "r²SCAN", "program": "dft", "energy_above_hull_meV_per_atom": 153, "magnetic_order": "antiferromagnetic"}, "notes_on_the_results": {"notes": ["The plasma frequency is 0.82 eV along c, 0.56 along b and 0.49 along a, with a root mean square of 0.64. On their own k-mesh, these sums have 0.18 states per eV and atom at the Fermi level.", "The resistivity times λ is 114 × 10⁻¹⁶ Ω m² along c, 262 along b and 279 along a, with a harmonic mean of 186.", "In this method it has few carriers, whose number rests on a slight overlap of the bands, so these figures are only rough.", "The remaining notes are on the crystal's structure and ground state.", "In its magnetic order, a distortion shifts atoms by up to 0.01 Å, which is averaged out in the structure that is given."]}, "run_times": {"this_property": ["r²SCAN single point with band energies, 8 runs (24 atoms, 180 k-points, spin-polarised): from 60 s (bands at 48 k-points) to 2.6 min (bands at 413 k-points) on 16 vCPUs (AMD EPYC), summing to 16 min.", "BoltzTraP2, band interpolation and Boltzmann transport, 4 runs (24 atoms, 16 bands): from 2 s (48 irreducible k-points) to 7 s (826 irreducible k-points) on 4 vCPUs (AMD EPYC), summing to 14 s.", "Together these used 4.3 vCPU-hours."]}}